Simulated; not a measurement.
{"formula": "CsClO4", "space_group": "Pnma", "property": "Bader charges", "method": {"name": "r²SCAN, with Bader's analysis of the density", "program": "our DFT code", "known_error": "In our tests on over 100 crystals, our DFT code's and VASP's mean charges of an element differed by 0.01 e in the median, and by about 0.3 e at most, in perchlorates, where our DFT code's match a calculation with all the electrons."}, "notes": ["A Bader charge is not an oxidation state: in a salt it's usually smaller, and in an alloy it also counts how the atoms share the space.", "Our own script averages the atoms' charges, and gives any maximum of the density on a bond between two like atoms of a non-metal or metalloid to those atoms.", "The remaining notes are on the crystal's structure and ground state.", "The gap in r²SCAN is typically 20 to 30% too narrow, by our tests."], "values": {"mean_charges_e": {"Cs": 0.94, "Cl": 3.32, "O": -1.07}, "mean_basin_volumes_Å3": {"Cs": 36.1, "Cl": 5.5, "O": 17.9}}, "structure": {"cell": {"a": 9.943, "b": 5.951, "c": 7.856}, "sites": [["Cs", "4c", 0.187, 0.25, 0.1621], ["Cl", "4c", 0.0603, 0.25, 0.6962], ["O", "4c", 0.1644, 0.25, 0.5674], ["O", "4c", 0.4288, 0.25, 0.8815], ["O", "8d", 0.0752, 0.0515, 0.8026]], "relaxed_in": "r²SCAN", "starting_structure": "a calculated one from the Materials Project"}, "ground_state": {"method": "r²SCAN", "program": "our DFT code", "energy_above_hull_meV_per_atom": 16, "magnetic_order": "none"}, "notes_on_the_results": {"notes": ["The basins leave out 3% of the cell, where the density is under 0.001 electrons per bohr³."]}, "run_times": {"this_property": ["Our DFT code, r²SCAN single point with Bader charges (24 atoms, 90 k-points): 12 s on 16 vCPUs (AMD EPYC)."]}}